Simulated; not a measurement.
{"material": "an amorphous solid of 30.0% Li₂O, 70.0% GeO₂ by moles", "nominal_atomic_percent": {"Ge": 23.33, "Li": 20.0, "O": 56.67}, "how_its_cells_were_made": "The learned potential PET-MAD-S 1.6 cooled 6 melts of about 100 atoms (starting temperature 3300 to 3600 K) at 90 to 98 K/ps, with its pressure corrected to DFT's, to 45% of their starting temperature, and then to 300 K in a few ps. VASP, in r²SCAN+rVV10 without spin, then relaxed each glass's atoms and volume at 0 K. Springs kept the hot anions from pairing. So fast a quench leaves more disorder than a real glass has, and the composition may really crystallise or unmix.", "cell": "Number 1 of 6. One cell's values scatter about the glass's.", "atoms_in_the_cell": {"Ge": 23, "Li": 20, "O": 56}, "structure": {"method": "A learned potential's quench, last relaxed in r²SCAN+rVV10 by our DFT code.", "cubic_cell_side_angstrom": 10.738, "positions_angstrom": {"Ge": [[1.93, 6.02, 3.67], [4.01, 9.23, 0.34], [8.5, 2.61, 2.21], [2.73, 4.14, 0.94], [2.76, 4.76, 8.75], [9.25, 2.97, 8.25], [8.02, 8.65, 5.13], [4.17, 1.53, 1.34], [1.42, 0.8, 4.95], [6.93, 5.98, 3.92], [6.83, 1.08, 7.82], [4.27, 4.35, 4.58], [9.79, 7.01, 3.24], [1.0, 9.81, 10.44], [4.03, 7.61, 8.27], [5.77, 4.23, 1.71], [1.36, 6.82, 6.83], [7.51, 0.92, 4.68], [9.49, 7.94, 0.38], [0.95, 0.93, 7.93], [4.38, 0.24, 4.35], [8.2, 5.28, 9.86], [3.81, 2.34, 7.13]], "Li": [[0.95, 3.62, 6.07], [4.86, 8.14, 3.19], [2.6, 8.67, 4.06], [7.7, 10.5, 0.07], [5.26, 4.75, 9.67], [0.65, 3.38, 3.06], [10.12, 1.66, 0.44], [6.81, 7.58, 1.45], [7.08, 2.54, 10.52], [10.58, 4.59, 0.53], [9.5, 8.3, 7.97], [5.03, 7.73, 5.47], [4.91, 10.68, 9.1], [0.41, 8.97, 5.36], [6.73, 8.71, 8.11], [4.21, 6.6, 1.6], [0.29, 9.92, 2.46], [6.54, 5.95, 6.78], [9.12, 5.69, 6.82], [8.78, 3.68, 5.15]], "O": [[1.79, 4.49, 10.18], [1.29, 10.1, 4.01], [7.94, 10.1, 4.1], [8.25, 6.5, 2.69], [0.2, 0.06, 0.83], [8.06, 8.82, 6.81], [5.02, 8.34, 1.37], [4.35, 0.23, 0.14], [2.69, 2.39, 0.97], [10.44, 8.02, 1.91], [6.68, 7.75, 4.41], [5.82, 1.22, 4.43], [3.99, 3.51, 8.55], [1.83, 5.14, 7.32], [10.55, 8.62, 9.83], [3.78, 0.55, 2.73], [8.15, 1.47, 0.94], [0.62, 0.09, 6.45], [9.4, 6.2, 0.07], [5.88, 5.94, 2.42], [5.38, 7.56, 7.23], [5.54, 2.52, 0.93], [1.76, 7.28, 5.18], [6.86, 10.53, 8.95], [5.02, 1.14, 7.62], [2.56, 4.72, 4.72], [10.46, 7.01, 7.15], [7.74, 5.89, 8.34], [2.3, 8.9, 0.47], [4.53, 3.63, 3.02], [4.48, 8.87, 9.4], [0.14, 5.76, 3.75], [3.2, 0.98, 5.49], [3.04, 7.12, 2.95], [4.6, 3.31, 5.95], [2.39, 7.94, 7.75], [2.03, 2.26, 7.45], [9.75, 3.71, 6.8], [7.95, 8.64, 0.37], [7.92, 5.36, 5.22], [6.82, 4.6, 0.01], [1.76, 10.64, 9.07], [3.9, 6.07, 9.12], [1.71, 4.81, 2.14], [9.63, 8.13, 4.58], [0.86, 2.35, 4.61], [4.3, 4.87, 0.68], [10.06, 3.22, 1.78], [7.52, 2.54, 8.56], [7.27, 3.8, 2.62], [8.6, 2.05, 3.94], [9.4, 3.93, 9.71], [7.82, 1.12, 6.39], [4.35, 9.29, 4.58], [10.25, 1.56, 8.73], [5.31, 5.7, 4.95]]}}, "density": {"method": "The volume that VASP's r²SCAN+rVV10 gave after the learned potential's quench.", "known_error": "It was 4% from the measured density (root mean square) in 45 oxide glasses and dense films.", "g_per_cm3": 3.63}, "thermal_conductivity": {"method": "Calculated by the harmonic theory of Allen and Feldman, in r²SCAN+rVV10 without spin, by our plane-wave PAW DFT code. That relaxed the cell's atoms again at its volume, to 0.003 eV/Å, and found its force constants by perturbation theory, at 500 eV and Γ. They were interpolated to 4×4×4 wavevectors, with the long-ranged forces of the Born charges. A mode's diffusivity sums its couplings to the others by the heat flux, and we gave that sum's delta function a Gaussian's standard deviation of 1.2 meV, which is four spacings of the lower half of the modes. The modes have Bose–Einstein statistics, and the structure is frozen at every temperature. Anharmonicity, the long free paths of sound waves, any electrons' heat and a film's interfaces are left out.", "known_error": "It usually reads low, and it failed its check on films. For about 55 bulk oxide glasses at room temperature, it gave a median 0.8 of the measured value, and 0.65 to 1.1 for eight in ten. About a quarter of those were measured as diffusivities, which we multiplied by our own heat capacities. For 19 oxide and nitride films the median was 0.8 too, but that range was 0.5 to 1.6, and it predicted the changes between one laboratory's films no better than assuming none. In–Zn and In–Ga–Zn oxides read 0.45 to 0.75, and no oxide of Hf or Zr could be checked. Other temperatures are nearly unchecked, and the cold values can be much lower still, as Si₃N₄'s was at 100 K.", "at_300_k_w_per_m_k": 0.798, "along_x_y_and_z_at_300_k_w_per_m_k": [0.792, 0.775, 0.828], "by_temperature_w_per_m_k": {"100 K": 0.435, "150 K": 0.585, "200 K": 0.684, "250 K": 0.751, "300 K": 0.798, "400 K": 0.858, "500 K": 0.892, "600 K": 0.912}}, "dielectric_response": {"method": "Perturbation theory in r²SCAN+rVV10 by our DFT code, on a shifted 2×2×2 mesh, with the ions' part from the harmonic modes at Γ. One soft mode can dominate that part in a cell.", "known_error": "These weren't themselves checked against measurements. In 356 oxide cells both constants were a median 2% above those of a method in VASP, whose static constant erred by about 25% against measured oxides. That one was 1.6 to 1.8 times too high for five of nine films with much La or Zr, and only 0.4 to 0.6 of the four highest measured constants, those of Nb₂O₅, SrTa₂O₆, LaLuO₃ and a bismuth borate.", "electronic_dielectric_constant": 2.84, "static_dielectric_constant": 8.04, "mean_born_charges_e": {"Ge": 3.25, "Li": 1.08, "O": -1.72}}, "run_times": ["r²SCAN+rVV10 relaxation, perturbation theory with a field and Allen–Feldman sums in our DFT code (99 atoms): 383 s on 16 vCPUs (AMD EPYC)."]}